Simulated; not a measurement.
{"formula": "ZnF2", "space_group": "P4_2/mnm", "property": "the volume at which its energy is least, and the bulk modulus", "method": {"name": "AFQMC on the volume, starting from the crystal as relaxed in r²SCAN", "program": "Our DFT code; VASP 6.6.1", "by_quantity": ["bulk modulus: AFQMC, under hydrostatic pressure; in a supercell of 12 atoms, carried to the infinite crystal by the RPA", "volume: AFQMC; in a supercell of 12 atoms, carried to the infinite crystal by the RPA"], "in_general": "Auxiliary-field quantum Monte Carlo (AFQMC), without a constraint, in a supercell of up to 168 electrons, carried to the infinite crystal by Hartree–Fock and the random-phase approximation (RPA). It takes three volumes, without vibrations. For twelve simple crystals its volumes lay 0.9% above the measurements in Goldzak et al. (2022) on average, and r²SCAN's 1.2%. Its bulk moduli missed by 2% (at most 8%), and r²SCAN's by 3%. Our DFT code does the random walk, with harder atomic datasets than a ground state's, at their own cutoff. VASP gives Hartree–Fock and the RPA. Our own scripts choose the supercells, extrapolate in the basis and the k-mesh, and add the parts.", "caveats": ["Our DFT code calculated the energy by auxiliary-field quantum Monte Carlo (AFQMC) at 10.43, 11.53 and 12.74 Å³ per atom, in a supercell of 12 atoms at one k-point, with a basis made from PBEsol's orbitals. VASP carried it to the infinite crystal by the random-phase approximation (RPA) on Hartree–Fock orbitals. The cell's shape changes as it does under a slight pressure in r²SCAN. At each volume, r²SCAN relaxed the atoms.", "The errors are judged from the walk's noise, and from our tests on other crystals against measurements and in larger supercells."]}, "notes": ["Our DFT code calculated the energy by auxiliary-field quantum Monte Carlo (AFQMC) at 10.43, 11.53 and 12.74 Å³ per atom, in a supercell of 12 atoms at one k-point, with a basis made from PBEsol's orbitals. VASP carried it to the infinite crystal by the random-phase approximation (RPA) on Hartree–Fock orbitals. The cell's shape changes as it does under a slight pressure in r²SCAN. At each volume, r²SCAN relaxed the atoms.", "The errors are judged from the walk's noise, and from our tests on other crystals against measurements and in larger supercells. The curve's shape is r²SCAN's: the volume takes only its slope from AFQMC, and the bulk modulus its curvature too."], "structure": {"cell": {"a": 4.704, "c": 3.126}, "sites": [["Zn", "2a", 0, 0, 0], ["F", "4f", 0.3032, 0.3032, 0]], "relaxed_in": "r²SCAN", "starting_structure": "a measured one from the Crystallography Open Database"}, "values": {"volume_by_AFQMC_in_Å³_per_atom": 11.63, "correction_by_AFQMC_to_the_volume_in_%": 0.9, "bulk_modulus_by_AFQMC_in_GPa": 116}, "notes_on_the_results": {"notes": ["Volume by AFQMC: 11.63 ± 0.13 Å³ per atom, with the atoms at rest, which is 0.9% larger than r²SCAN's 11.53. The difference is no more than the error, so it doesn't settle which volume is the larger.", "Bulk modulus by AFQMC: 116 ± 10 GPa, at that volume. On the same path r²SCAN gives 112 GPa, at its own volume.", "From the smallest volume to the largest, AFQMC's energy changes by −23 meV per atom, and r²SCAN's by −9. Of AFQMC's, Hartree–Fock gives −57, the RPA's correlation 42 and the walk −8.", "Found in the same way, and set against r²SCAN's, the volume with Hartree–Fock alone is about 3% larger, and with the RPA on Hartree–Fock orbitals it is about the same."], "on_the_method": {"uncertainty_of_the_calculation": {"bulk modulus": "10 GPa", "volume": "0.13 Å³ per atom"}}}, "run_times": {"this_calculation": ["Our DFT code, PBEsol ground state (6 atoms, 36 k-points): 3 s on 4 vCPUs (Intel Xeon).", "Our DFT code, r²SCAN relaxation in a fixed cell, 5 runs (6 atoms, 512 k-points): from 7 s (1 step) to 31 s (3 steps) on 4 vCPUs (Intel Xeon), summing to 73 s.", "Our DFT code, free-projection AFQMC energy with its PBEsol orbitals, 3 runs (12 atoms, 1 k-point, 104 correlated electrons, 338 orbitals): from 23 min (statistical error of 0.8 meV per atom) to 32 min (statistical error of 0.7 meV per atom) on 32 vCPUs, summing to 79 min."]}}